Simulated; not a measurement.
{"formula": "C12H8O14Sr2", "space_group": "P-1", "property": "Bader charges", "method": {"name": "r²SCAN+rVV10, with Bader's analysis of the density", "program": "our DFT code", "known_error": "In our tests on over 100 crystals, our DFT code's and VASP's mean charges of an element differed by 0.01 e in the median, and by about 0.3 e at most, in perchlorates, where our DFT code's match a calculation with all the electrons."}, "notes": ["Sites are numbered by element in the order of the structure's list, and are given only where an element's atoms differ by 0.05 e or more.", "A Bader charge is not an oxidation state: in a salt it's usually smaller, and in an alloy it also counts how the atoms share the space.", "Our own script averages the atoms' charges, and gives any maximum of the density on a bond between two like atoms of a non-metal or metalloid to those atoms.", "The remaining notes are on the crystal's structure and ground state.", "The gap in r²SCAN+rVV10 is typically 20 to 30% too narrow, by our tests."], "structure": {"cell": {"a": 7.002, "b": 7.718, "c": 7.965, "alpha": 99.12, "beta": 107.92, "gamma": 103.03}, "sites": [["Sr", "2i", 0.1628, 0.3507, 0.3682], ["H", "2i", 0.1208, 0.9075, 0.3912], ["H", "2i", 0.158, 0.6646, 0.1381], ["H", "2i", 0.385, 0.6879, 0.2752], ["H", "2i", 0.4414, 0.2899, 0.9362], ["C", "2i", 0.027, 0.9333, 0.0616], ["C", "2i", 0.291, 0.0291, 0.6392], ["C", "2i", 0.3515, 0.6638, 0.7122], ["C", "2i", 0.3948, 0.0065, 0.8232], ["C", "2i", 0.4246, 0.8401, 0.857], ["C", "2i", 0.4693, 0.1636, 0.9659], ["O", "2i", 0.0195, 0.7768, 0.9857], ["O", "2i", 0.0745, -0.0023, 0.2303], ["O", "2i", 0.1715, 0.5582, 0.6776], ["O", "2i", 0.1631, 0.8791, 0.5174], ["O", "2i", 0.2401, 0.6125, 0.2293], ["O", "2i", 0.3261, 0.1811, 0.6063], ["O", "2i", 0.4767, 0.629, 0.638]], "relaxed_in": "r²SCAN+rVV10", "starting_structure": "a measured one from the Crystallography Open Database"}, "values": {"mean_charges_e": {"Sr": 1.71, "H": 0.5, "C": 0.86, "O": -1.27}, "charges_of_unlike_sites_e": {"H1": 0.67, "H2": 0.64, "H3": 0.61, "H4": 0.1, "C1": 1.74, "C2": 1.67, "C3": 1.79, "C4": -0.01, "C5": -0.02, "C6": 0.0, "O1": -1.27, "O2": -1.29, "O3": -1.29, "O4": -1.24, "O5": -1.27, "O6": -1.26, "O7": -1.3}, "mean_basin_volumes_Å3": {"Sr": 16.4, "H": 2.9, "C": 7.2, "O": 16.6}}, "ground_state": {"method": "r²SCAN+rVV10", "program": "our DFT code", "energy_above_hull_meV_per_atom": 104, "magnetic_order": "none"}, "notes_on_the_results": {"notes": ["The basins leave out 3% of the cell, where the density is under 0.001 electrons per bohr³."]}, "run_times": {"this_property": ["Our DFT code, r²SCAN+rVV10 single point with Bader charges (36 atoms, 96 k-points): 26 s on 16 vCPUs (AMD EPYC)."]}}